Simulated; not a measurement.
{"formula": "Ba2IrF8", "space_group": "C2/m", "property": "phonon spectrum", "method": {"name": "harmonic phonons by finite displacements in r²SCAN", "program": "Our DFT code for the forces and phonopy 4.13 for the interpolation, with our own scripts for the force constants and sums", "known_error": "In our tests of r²SCAN, 11 of 136 crystals with a measured structure had an imaginary mode, and in 7 crystals whose lowest mode was at 20i to 73i cm⁻¹, VASP's lay within 9 cm⁻¹ of it."}, "notes": ["The force constants are from frozen waves at 8 distinct wavevectors, on a superlattice that is at least 9 Å across.", "Its magnetic state has less symmetry than its space group, as has any distortion that comes with it, which can split modes, and where it makes two kinds of one named point, the softer is listed.", "The LO–TO splitting is from Born charges and ε∞ found by perturbation theory in our DFT code with PBEsol+U, on the crystal as relaxed in PBEsol+U, with a U of 2.5 eV on Ir, so the longitudinal modes and the highest frequency are less sure than the rest.", "The optical frequencies at Γ are without the shift of the longitudinal modes.", "The zone's boundary is listed only where a wave doubles the cell.", "The dispersion's lines are in the reciprocal axes of the conventional cell, and run from Γ up to the wave that doubles the primitive cell. A point with * is interpolated, which is least sure for the lowest branches, and can make a real mode imaginary. At ζ = 0 the longitudinal modes have their shift for that direction. On a superlattice under 10 Å across, a low mode with * can be off by half or more, as one was in our test of HfVGe. The moments make some equivalent directions unlike. Each line is only one of those, and its indices don't say which.", "A negative frequency is an imaginary one.", "Wavevectors q are in the reciprocal axes of the conventional cell.", "The values leave out spin–orbit coupling.", "The remaining notes are on the crystal's structure and ground state.", "The magnetic orders were compared without spin–orbit coupling, which is strong on Ir, and can change which is lowest.", "r²SCAN can choose the wrong magnetic order, or give one to a crystal that really has none."], "caution": "Some of these results are doubtful; see the notes after them.", "structure": {"cell": {"a": 10.709, "b": 8.011, "c": 4.929, "beta": 109.76}, "sites": [["Ba", "4i", 0.3355, 0, 0.6393], ["Ir", "2a", 0, 0, 0], ["F", "4i", 0.1099, 0, 0.765], ["F", "4i", 0.411, 0, 0.1932], ["F", "8j", 0.1195, 0.1693, 0.2427]], "relaxed_in": "r²SCAN", "starting_structure": "a calculated one from the Alexandria database"}, "values": {"has_imaginary_modes": true, "most_imaginary_frequency_cm-1": -646, "most_imaginary_at": "q = (1, 0, 0)", "highest_frequency_cm-1": 644, "optical_frequencies_at_gamma_cm-1": [-523, 67, 70, 77, 80, 94, 103, 109, 121, 131, 137, 161, 185, 195, 214, 217, 220, 239, 244, 250, 251, 261, 267, 280, 307, 511, 511, 554, 594, 631], "highest_longitudinal_frequency_at_gamma_cm-1": 643, "frequencies_at_zone_boundary_cm-1": {"q = (1, 0, 0)": [-646, 20, 45, 51, 53, 59, 72, 79, 88, 98, 101, 105, 133, 143, 164, 182, 198, 218, 220, 241, 243, 244, 252, 259, 264, 276, 279, 291, 523, 538, 556, 612, 631], "q = (0, 0, 1/2)": [-513, -23, 53, 62, 67, 73, 80, 94, 95, 108, 110, 113, 142, 146, 164, 173, 190, 214, 220, 223, 224, 235, 246, 267, 272, 296, 321, 322, 517, 542, 550, 614, 634], "q = (1/2, 1/2, 0)": [-501, 39, 43, 59, 60, 74, 75, 81, 82, 86, 99, 104, 142, 146, 168, 183, 193, 217, 220, 226, 240, 242, 243, 262, 270, 280, 293, 312, 509, 542, 553, 610, 630], "q = (1, 0, 1/2)": [-484, -11, -10, 58, 77, 78, 95, 99, 102, 104, 109, 126, 142, 144, 159, 173, 190, 215, 215, 224, 224, 230, 253, 264, 270, 297, 321, 329, 510, 514, 563, 606, 635], "q = (1/2, 1/2, 1/2)": [-444, -10, 59, 69, 71, 77, 87, 88, 99, 102, 111, 112, 145, 146, 163, 173, 190, 214, 219, 224, 227, 232, 248, 264, 271, 296, 318, 335, 512, 531, 553, 609, 634]}, "dispersion_cm-1": {"(ζ, 0, 0)": {"ζ = 0": [-523, 0, 0, 0, 67, 70, 77, 80, 94, 103, 121, 128, 131, 137, 161, 185, 195, 214, 217, 220, 239, 245, 250, 261, 266, 280, 294, 316, 511, 535, 554, 624, 631], "ζ = 1/2*": [-585, 19, 38, 48, 68, 70, 76, 79, 84, 90, 102, 104, 134, 150, 165, 183, 197, 217, 222, 227, 241, 243, 244, 262, 269, 280, 294, 298, 514, 538, 553, 618, 631], "ζ = 1": [-646, 20, 45, 51, 53, 59, 72, 79, 88, 98, 101, 105, 133, 143, 164, 182, 198, 218, 220, 241, 243, 244, 252, 259, 264, 276, 279, 291, 523, 538, 556, 612, 631]}, "(0, ζ, 0)": {"ζ = 0": [-523, 0, 0, 0, 67, 70, 77, 80, 97, 103, 109, 131, 137, 161, 167, 185, 197, 214, 217, 220, 239, 244, 250, 251, 264, 267, 280, 307, 511, 554, 563, 594, 631], "ζ = 1/2*": [-509, -11, 24, 60, 69, 70, 76, 77, 91, 93, 102, 110, 136, 161, 162, 183, 193, 216, 220, 228, 241, 244, 248, 264, 264, 273, 280, 305, 514, 541, 573, 601, 632], "ζ = 1": [-646, 20, 45, 51, 53, 59, 72, 79, 88, 98, 101, 105, 133, 143, 164, 182, 198, 218, 220, 241, 243, 244, 252, 259, 264, 276, 279, 291, 523, 538, 556, 612, 631]}, "(0, 0, ζ)": {"ζ = 0": [-523, 0, 0, 0, 67, 77, 79, 80, 94, 103, 112, 121, 131, 137, 161, 185, 195, 214, 217, 220, 241, 250, 251, 261, 266, 280, 302, 312, 511, 544, 554, 613, 631], "ζ = 1/4*": [-519, 21, 42, 43, 61, 75, 86, 89, 95, 109, 113, 125, 125, 138, 162, 180, 199, 203, 217, 219, 234, 247, 248, 265, 268, 284, 314, 318, 514, 543, 552, 613, 633], "ζ = 1/2": [-513, -23, 53, 62, 67, 73, 80, 94, 95, 108, 110, 113, 142, 146, 164, 173, 190, 214, 220, 223, 224, 235, 246, 267, 272, 296, 321, 322, 517, 542, 550, 614, 634]}}, "density_of_states": {"bin_width_cm-1": 40, "percent_of_modes": [3, 12, 16, 7, 9, 13, 12, 6, 2, 0, 0, 0, 3, 5, 1, 6, 0], "percent_imaginary": 3.6}, "mean_frequency_cm-1": null, "zero_point_energy_meV_per_atom": null, "vibrational_entropy_J_per_K_mol_atoms": null, "isochoric_heat_capacity_J_per_K_mol_atoms": null}, "ground_state": {"method": "r²SCAN", "program": "our DFT code", "energy_above_hull_meV_per_atom": 49, "magnetic_order": "antiferromagnetic"}, "notes_on_the_results": {"notes": ["There are imaginary modes at 8 of the 8 wavevectors that were calculated. The lowest calculated mode is 646i cm⁻¹ at the zone-boundary point q = (1, 0, 0). It has 100% of its kinetic energy on F. F moves furthest. So the crystal, as calculated, would distort at 0 K.", "The sums over the modes don't count as values, since they need every mode to be real. With every imaginary mode, which is 3.6% of all, taken as a real one of the same size, the sums over the zone give a mean frequency of 238 cm⁻¹, a zero-point energy of 44.2 meV per atom, and at 298 K an entropy of 30.6 and a heat capacity of 21.7 J/(K·mol of atoms). The lowest gap in the spectrum runs from 338 to 508 cm⁻¹.", "In a magnet with a gap, an imaginary mode of over half the spectrum's highest frequency may mean that the electrons' calculated state is itself unstable, or nearly so, to another order of charges or orbitals. Its size may then be far off, and it needn't show that the real crystal distorts.", "The forces are those of its calculated antiferromagnetic order at 0 K.", "The remaining notes are on the crystal's structure and ground state.", "Without a U, the gap in r²SCAN of a compound with moments on an open d shell can be several times too narrow."]}, "run_times": {"this_property": ["Our DFT code, r²SCAN single point, 163 runs (spin-polarised): from 45 s (22 atoms, 180 k-points) to 3.7 min (44 atoms, 90 k-points) on 16 vCPUs (AMD EPYC), summing to 6.1 h.", "Our DFT code, PBEsol+U single point, 3 runs (22 atoms, spin-polarised): from 10 s (36 k-points) to 28 s (120 k-points) on 16 vCPUs (AMD EPYC), summing to 48 s.", "Our DFT code, PBEsol+U single point, 2 runs (22 atoms, 12 k-points, spin-polarised, light settings): 12 s each on 4 vCPUs (AMD EPYC).", "Our DFT code, PBEsol+U search for the lowest filling of the orbitals, 2 runs (22 atoms, 8 k-points, spin-polarised, light settings): 14 to 64 s each on 4 vCPUs (AMD EPYC).", "Our DFT code, PBEsol+U relaxation (22 atoms, 36 k-points, spin-polarised, 14 steps): 36 s on 16 vCPUs (AMD EPYC).", "Our DFT code, PBEsol+U single point with band energies, 2 runs (22 atoms, 120 k-points, spin-polarised): 33 s (bands at 55 k-points) and 43 s (bands at 105 k-points) on 16 vCPUs (AMD EPYC).", "Our DFT code, PBEsol+U DFPT permittivity and Born charges with their ground state (22 atoms, 72 k-points, further k-points of its own for the field's response, spin-polarised): 5.6 min on 16 vCPUs (AMD EPYC).", "phonopy, phonon spectrum and thermal properties from given force constants (11 atoms): 6 s on 4 vCPUs (AMD EPYC).", "phonopy, phonon density of states from given force constants (11 atoms): 4 s on 4 vCPUs (AMD EPYC).", "phonopy, phonon dispersion from given force constants (11 atoms): 2 s on 4 vCPUs (AMD EPYC).", "Together these used 100 vCPU-hours."]}}